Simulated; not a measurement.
{"formula": "Li5Ni4AlO10", "space_group": "P1", "property": "relaxed structure and formation energy", "method": {"name": "r²SCAN+U (U = 2.4 eV on Ni)", "program": "dft", "known_error": "On oxides and halides with a U in our tests, it missed measured formation enthalpies by 0.03 eV per atom and volumes by 1% on average. Its competing phases and elements may have used any of our builds. Put on one zero, their energies agreed within 0.13 meV per atom in nine of ten, but about one magnetic run in fifty ended in another state."}, "notes": ["A learned potential took the relaxation's first steps, and DFT finished it. No distortion of lower symmetry was looked for, except any that an order of spins or orbitals brings, so the crystal may be unstable against one.", "The hull is built from a list of measured and predicted phases of these elements, in the same method. Most of those were relaxed by a learned potential and then loosely by DFT, which in a few left the potential's cell as it was.", "The energies of the metals with a U, and of O₂, F₂ and Cl₂, each have a shift that is fitted to measured formation enthalpies.", "A label such as Li1 counts that element's sites, in the structure's order.", "The formation energy is relative to bcc Li, Ni's fitted energy, fcc Al and O₂'s fitted energy.", "Our list of phases has no other structure of this formula, so none was compared.", "In our tests on oxides, the gap in r²SCAN with a U missed measured ones by 0.5 eV on average, and was about as often too wide as too narrow.", "r²SCAN+U can choose the wrong magnetic order, or give one to a crystal that really has none."], "caution": "Some of these results are doubtful; see the notes after them.", "structure": {"cell": {"a": 2.887, "b": 4.952, "c": 11.726, "alpha": 96.07, "beta": 95.25, "gamma": 90.74}, "sites": [["Li", "1a", 0, 0, 0], ["Li", "1a", 0.1697, 0.3991, 0.4061], ["Li", "1a", 0.3919, 0.7894, 0.8008], ["Li", "1a", 0.5888, 0.1955, 0.2036], ["Li", "1a", 0.7746, 0.5961, 0.603], ["Ni", "1a", 0.0906, 0.6961, 0.2031], ["Ni", "1a", 0.5142, 0.4967, 0.0023], ["Ni", "1a", 0.6649, 0.8943, 0.4042], ["Ni", "1a", 0.8815, 0.2964, 0.8014], ["Al", "1a", 0.2737, 0.0961, 0.6028], ["O", "1a", 0.0806, 0.022, 0.305], ["O", "1a", 0.1014, 0.37, 0.1015], ["O", "1a", 0.249, 0.7712, 0.5048], ["O", "1a", 0.2962, 0.4209, 0.7009], ["O", "1a", 0.4666, 0.1694, 0.9012], ["O", "1a", 0.5766, 0.5723, 0.3023], ["O", "1a", 0.6044, 0.8196, 0.1037], ["O", "1a", 0.7336, 0.2168, 0.5095], ["O", "1a", 0.8148, 0.9755, 0.696], ["O", "1a", 0.927, 0.6215, 0.9023]], "relaxed_in": "r²SCAN+U (U = 2.4 eV on Ni)", "before_relaxation": {"source": "a guess, made by putting other elements into another crystal's structure, and relaxing or resizing it with learned potentials", "space_group": "P1", "cell": {"a": 2.878, "b": 4.952, "c": 11.685, "alpha": 95.99, "beta": 95.44, "gamma": 90.37}, "sites": [["Li", "1a", 0, 0, 0], ["Li", "1a", 0.1739, 0.3995, 0.407], ["Li", "1a", 0.381, 0.789, 0.8006], ["Li", "1a", 0.5892, 0.1952, 0.2044], ["Li", "1a", 0.7765, 0.5971, 0.6025], ["Ni", "1a", 0.0936, 0.6963, 0.2035], ["Ni", "1a", 0.514, 0.4967, 0.003], ["Ni", "1a", 0.6665, 0.8951, 0.4044], ["Ni", "1a", 0.8794, 0.2963, 0.8018], ["Al", "1a", 0.2712, 0.0965, 0.6031], ["O", "1a", 0.0802, 0.0224, 0.3053], ["O", "1a", 0.1047, 0.3704, 0.1022], ["O", "1a", 0.248, 0.7719, 0.5046], ["O", "1a", 0.2941, 0.4208, 0.7019], ["O", "1a", 0.4678, 0.1692, 0.9021], ["O", "1a", 0.5825, 0.5736, 0.3028], ["O", "1a", 0.6058, 0.8195, 0.1042], ["O", "1a", 0.7302, 0.2184, 0.51], ["O", "1a", 0.8142, 0.9748, 0.6965], ["O", "1a", 0.9263, 0.62, 0.903]]}}, "values": {"formation_energy_eV_per_atom": -1.814, "energy_above_hull_meV_per_atom": 4, "band_gap_eV": 0.67, "density_g_per_cm3": 4.57, "volume_Å3_per_atom": 8.3, "magnetic_order": "antiferromagnetic", "kind_of_order_is_decided_in_this_method": true, "net_moment_μB_per_formula_unit": 0.0, "dimensions_of_bonding": 3, "is_polar": true, "nearest_neighbours_Å": {"Al–O": 1.87, "Ni–O": 1.89, "Li–O": 2.01}, "neighbours": {"Li1, Li2, Li3 and Li4": "6 O at 2.01 to 2.28 Å [LiO₆ octahedron, uneven bonds, angles 82 to 98°]", "Li5": "6 O at 2.07 to 2.11 Å [LiO₆ octahedron, angles 83 to 97°]", "Ni1, Ni2, Ni3 and Ni4": "6 O at 1.89 to 2.11 Å [NiO₆ octahedron, uneven bonds, angles 82 to 98°]", "Al": "6 O (2 at 1.87, 2 at 1.92 and 2 at 1.96 Å) [AlO₆ octahedron, angles 84 to 96°]", "O1, O2, O5, O6, O7 and O10": "3 Ni at 1.89 to 2.11 Å and 3 Li at 2.01 to 2.28 Å", "O3 and O4": "1 Al at 1.87 Å, 2 Ni at 1.90 to 2.11 Å and 3 Li at 2.06 to 2.11 Å", "O8 and O9": "1 Ni at 1.90 to 1.91 Å, 2 Al at 1.92 to 1.96 Å and 3 Li at 2.07 to 2.25 Å"}, "shortest_distances_of_other_pairs_Å": {"Li–Li": 2.75, "Ni–Ni": 2.77, "Ni–Al": 2.78, "Li–Ni": 2.83, "Li–Al": 2.85, "Al–Al": 2.89}, "lowest_mixture_of_other_formulas": [{"formula": "Li2NiO3", "space_group": "C2/m", "share_of_atoms": 0.6, "formation_energy_eV_per_atom": -1.604, "structure_is_from": "the Materials Project"}, {"formula": "NiO", "space_group": "Fm-3m", "share_of_atoms": 0.2, "formation_energy_eV_per_atom": -1.234, "structure_is_from": "the Materials Project"}, {"formula": "LiAlO2", "space_group": "R-3m", "share_of_atoms": 0.2, "formation_energy_eV_per_atom": -3.042, "structure_is_from": "the Materials Project"}], "energy_above_that_mixture_meV_per_atom": 4}, "notes_on_the_results": {"notes": ["Through their 6 O, Li1 and Li4 each share edges with 6 Li and 6 Ni, and corners with 6 Ni. Through their 6 O, Li2 and Li3 each share edges with 6 Li, 5 Ni and 1 Al, and corners with 3 Ni and 3 Al. Through its 6 O, Li5 shares edges with 6 Li, 2 Ni and 4 Al, and corners with 6 Ni. Through their 6 O, Ni1 and Ni2 each share edges with 6 Li and 6 Ni, and corners with 6 Li. Through their 6 O, Ni3 and Ni4 each share edges with 6 Li, 4 Ni and 2 Al, and corners with 6 Li. Through its 6 O, Al shares edges with 6 Li, 4 Ni and 2 Al, and corners with 6 Li.", "The relaxed crystal is itself among the listed phases, one built by analogy with a form of Li₅Ni₄CoO₁₀.", "In rougher runs, whose k-points may differ, another magnetic order lies only 1.5 meV per Ni above the one that is given, and has a gap in r²SCAN+U that is about 0.3 eV wider.", "Occupations of the d shells' natural orbitals, out of 1 for each spin, with U = 2.4 eV on Ni: Ni1, majority 1.00 × 3, 0.99, 0.60 and minority 1.00 × 2, 0.99, 0.36, 0.24; Ni2, majority 1.00 × 3, 0.99, 0.59 and minority 1.00 × 2, 0.99, 0.36, 0.24; Ni3, majority 1.00 × 3, 0.99, 0.60 and minority 1.00 × 3, 0.36, 0.24; Ni4, majority 1.00 × 3, 0.99, 0.60 and minority 1.00 × 3, 0.36, 0.24.", "The electrons with a U may settle in several states, and this is the lowest that a search found in this cell.", "Whether the band gap is direct is left open, since the calculated cell, of 40 atoms, is nearly 10 copies of a smaller one, whose bands it folds together."]}, "run_times": {"relaxation_and_ground_state": ["The learned potential PET-OMat, first guess at the structure, which DFT may not use (20 atoms): 9 s on 4 vCPUs (AMD EPYC).", "r²SCAN+U single point, 52 runs: from 12 s (20 atoms, 112 k-points, spin-polarised, light settings) to 3.1 min (40 atoms, 168 k-points, spin-polarised) on 16 vCPUs, summing to 34 min.", "r²SCAN+U search for the lowest filling of the orbitals, 2 runs (20 atoms, 18 k-points, spin-polarised, light settings): 96 s to 2.0 min each on 4 vCPUs (Intel Xeon).", "r²SCAN+U search for the lowest filling of the orbitals (40 atoms, 12 k-points, spin-polarised, light settings): 26 s on 16 vCPUs (Intel Xeon).", "r²SCAN+U relaxation (20 atoms, 112 k-points, spin-polarised, 6 steps): 45 s on 16 vCPUs (Intel Xeon).", "r²SCAN+U single point with band energies, 3 runs (40 atoms, 168 k-points, spin-polarised): from 4.2 min (bands at 37 k-points) to 7.1 min (bands at 233 k-points) on 16 vCPUs (Intel Xeon), summing to 16 min.", "Together these used 14 vCPU-hours."]}}